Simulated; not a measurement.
{"material": "amorphous Hf₀.₈Si₀.₂O₂ on Si₃Ge", "family": "amorphous insulators on silicon, germanium and other cubic channels", "design": {"channel": "Si3Ge", "host": "Hf", "guest": "Si", "share": 0.2, "nitrogen": 0}, "what": "one cell of amorphous Hf₀.₈Si₀.₂O₂", "formula": "Hf28O70Si7", "method": "Quenched from the melt with the learned potential PET-MAD, which also gave the vibrations, and relaxed with its cell in r²SCAN (our DFT code). The gap with vibrations is from one snapshot, so its difference from the gap at rest is noisy. A gap is at Γ. It passes over one filled level for every 20 anions, and up to as many empty ones that are spread over fewer than ten atoms. The optical permittivity is from r²SCAN in VASP.", "check_against_measurements": {"summary": "This method failed its check, against internal photoemission from one group on 12 channels and photoemission from seven groups on silicon. Between channels, a change in the insulator's conduction edge over the channel's valence edge was 0.68 eV off (root mean square), where 0.5 was allowed and predicting no change gives 0.70. A change of insulator was 0.69 eV off for electrons, against 0.64, and 0.87 for holes, against 0.92. Without silica, both were about twice as far off as predicting no change. Against internal photoemission, the conduction edges of insulators other than silica lay 0.5 eV too low on silicon, on average, and 0.5 eV too high on germanium. Barriers for holes were 0.7 eV too high on average, and Al₂O₃'s and HfO₂'s on silicon 0.9 to 2.3 eV too high. Nine of the alloy channels weren't compared, SiGe among them. The channel's gap, which the barrier for electrons subtracts, is unchecked, as are the density, the permittivity and the bonds.", "properties": {}}, "caveats": ["By our own rule, a cell is partly crystallised if its cations' strongest Bragg peak is over half a perfect crystal's. Glassy ones have 0.15 to 0.4 of it, and some lie between.", "The hybrid's gaps of these glasses can miss those of real films by about 2 eV either way. Silica's is 9.9 eV against a measured 8.9 (Afanas'ev and Stesmans, 2000)."], "quench_ps": 13.8, "partly_crystallised": false, "density_g_cm3": 6.925, "optical_permittivity_zz": 3.405, "gap_ev": {"r2scan": 4.617, "hse06": 5.696, "dielectric_dependent_pbe0": 6.869, "dielectric_dependent_pbe0_with_vibrations": 6.538}, "cations": {"Hf": {"anions_around": 6.071, "median_bond_angstrom": 2.092}, "Si": {"anions_around": 4.0, "median_bond_angstrom": 1.62}}, "largest_force_left_ev_angstrom": 0.028, "structure_from_learned_potential": {"lattice_angstrom": [[11.621, 0.0, 0.0], [0.0, 11.621, 0.0], [0.0, 0.0, 11.621]], "sites_fractional": [["O", 0.262, 0.9444, 0.3551], ["Hf", 0.1135, 0.112, 0.7047], ["Hf", 0.0744, 0.5751, 0.9773], ["O", 0.2157, 0.6056, 0.6997], ["Hf", 0.1132, 0.7736, 0.7508], ["O", 0.161, 0.2405, 0.1081], ["O", 0.2749, 0.7775, 0.8319], ["Hf", 0.5585, 0.4096, 0.1923], ["O", 0.7617, 0.1875, 0.0363], ["O", 0.4271, 0.4814, 0.5529], ["Hf", 0.7757, 0.5773, 0.084], ["O", 0.2427, 0.8839, 0.5795], ["O", 0.939, 0.6401, 0.0729], ["Hf", 0.8434, 0.5221, 0.4051], ["O", 0.6511, 0.0492, 0.8852], ["O", 0.1477, 0.2553, 0.3383], ["O", 0.3751, 0.2702, 0.4205], ["O", 0.9451, 0.2712, 0.9303], ["O", 0.5039, 0.6845, 0.6774], ["Hf", 0.1106, 0.303, 0.9509], ["O", 0.3176, 0.1071, 0.2301], ["O", 0.5694, 0.3642, 0.0228], ["Hf", 0.3739, 0.6403, 0.7711], ["O", 0.4514, 0.7175, 0.3253], ["O", 0.9512, 0.0708, 0.677], ["O", 0.6681, 0.5785, 0.9338], ["O", 0.2931, 0.3283, 0.7261], ["Si", 0.2054, 0.8534, 0.4452], ["O", 0.7321, 0.9474, 0.7008], ["O", 0.8876, 0.9095, 0.1578], ["O", 0.8614, 0.8927, 0.4857], ["Hf", 0.917, 0.8152, 0.0279], ["Si", 0.3775, 0.3407, 0.8344], ["Si", 0.7233, 0.9402, 0.8434], ["O", 0.0628, 0.2961, 0.663], ["O", 0.1826, 0.4187, 0.5084], ["O", 0.6111, 0.8636, 0.5022], ["O", 0.9069, 0.1841, 0.4739], ["Si", 0.342, 0.9826, 0.6242], ["O", 0.2778, 0.0634, 0.7131], ["Hf", 0.3027, 0.7706, 0.0104], ["O", 0.0935, 0.8297, 0.0067], ["O", 0.3044, 0.314, 0.9506], ["O", 0.4373, 0.6758, 0.9295], ["O", 0.2257, 0.6196, 0.019], ["O", 0.1417, 0.1537, 0.8714], ["Hf", 0.2843, 0.1315, 0.4041], ["Hf", 0.0538, 0.2779, 0.4876], ["O", 0.2821, 0.7703, 0.1962], ["O", 0.5278, 0.4844, 0.3532], ["Hf", 0.3431, 0.4337, 0.4153], ["Hf", 0.83, 0.0335, 0.5725], ["O", 0.9125, 0.2182, 0.2275], ["O", 0.3984, 0.3556, 0.2033], ["Hf", 0.135, 0.9929, 0.9604], ["Si", 0.9621, 0.7929, 0.4902], ["O", 0.0081, 0.7726, 0.6193], ["Hf", 0.1736, 0.4348, 0.6806], ["O", 0.25, 0.725, 0.4202], ["O", 0.6344, 0.8276, 0.8509], ["Hf", 0.5835, 0.7368, 0.9987], ["Si", 0.317, 0.6844, 0.3039], ["O", 0.1126, 0.4492, 0.8542], ["O", 0.4988, 0.272, 0.8267], ["O", 0.2919, 0.5497, 0.2943], ["Hf", 0.5932, 0.1918, 0.9549], ["Hf", 0.8664, 0.0764, 0.1311], ["O", 0.017, 0.6808, 0.8515], ["O", 0.642, 0.4641, 0.6909], ["Hf", 0.5831, 0.8342, 0.6612], ["O", 0.8423, 0.9206, 0.9102], ["O", 0.7425, 0.3821, 0.4622], ["Hf", 0.6086, 0.6585, 0.3148], ["Hf", 0.6534, 0.9473, 0.3572], ["O", 0.466, 0.8314, 0.0821], ["Hf", 0.045, 0.3238, 0.2197], ["Hf", 0.3387, 0.2306, 0.112], ["Hf", 0.7684, 0.2168, 0.363], ["O", 0.7494, 0.7488, 0.0487], ["O", 0.0991, 0.9421, 0.7952], ["O", 0.5101, 0.9784, 0.2829], ["O", 0.9714, 0.4041, 0.367], ["Hf", 0.5996, 0.4712, 0.5291], ["O", 0.772, 0.5499, 0.258], ["O", 0.0151, 0.0628, 0.0511], ["Hf", 0.3685, 0.9376, 0.2054], ["O", 0.6875, 0.6059, 0.4695], ["O", 0.0685, 0.855, 0.423], ["O", 0.7548, 0.0663, 0.2672], ["O", 0.4471, 0.9205, 0.6896], ["Hf", 0.6071, 0.4425, 0.853], ["O", 0.5943, 0.5943, 0.1451], ["O", 0.3867, 0.0509, 0.5139], ["O", 0.4258, 0.4753, 0.8284], ["O", 0.6885, 0.7999, 0.2829], ["O", 0.151, 0.1363, 0.5253], ["O", 0.2825, 0.9537, 0.0429], ["O", 0.0579, 0.429, 0.0803], ["Si", 0.8184, 0.301, 0.9691], ["O", 0.7249, 0.3115, 0.8649], ["O", 0.6983, 0.0989, 0.4737], ["O", 0.6593, 0.2952, 0.256], ["O", 0.9238, 0.6684, 0.4393], ["O", 0.8159, 0.4163, 0.0459], ["O", 0.4664, 0.1388, 0.0479]]}, "structure_after_r2scan": {"lattice_angstrom": [[11.523, 0.027, 0.523], [0.027, 11.309, 0.052], [0.523, 0.052, 11.643]], "sites_fractional": [["O", 0.2751, 0.9482, 0.3465], ["Hf", 0.1006, 0.1016, 0.715], ["Hf", 0.0788, 0.5678, 0.9729], ["O", 0.2186, 0.5939, 0.7105], ["Hf", 0.129, 0.7727, 0.7354], ["O", 0.1999, 0.316, 0.1335], ["O", 0.2842, 0.7726, 0.8207], ["Hf", 0.5756, 0.4191, 0.2035], ["O", 0.7353, 0.1825, 0.0614], ["O", 0.4078, 0.4755, 0.5715], ["Hf", 0.7711, 0.5974, 0.0925], ["O", 0.2383, 0.8743, 0.5745], ["O", 0.9347, 0.6487, 0.0564], ["Hf", 0.8369, 0.538, 0.4138], ["O", 0.6694, 0.0218, 0.8915], ["O", 0.14, 0.2511, 0.3506], ["O", 0.3726, 0.269, 0.4334], ["O", 0.9269, 0.2622, 0.9894], ["O", 0.5136, 0.656, 0.6583], ["Hf", 0.1153, 0.2885, 0.986], ["O", 0.3206, 0.1293, 0.2288], ["O", 0.5333, 0.3403, 0.0397], ["Hf", 0.3768, 0.6246, 0.7719], ["O", 0.4451, 0.7234, 0.3219], ["O", 0.938, 0.0659, 0.6818], ["O", 0.6679, 0.5676, 0.9417], ["O", 0.3069, 0.2931, 0.7219], ["Si", 0.2059, 0.859, 0.4375], ["O", 0.7001, 0.9533, 0.675], ["O", 0.9339, 0.9669, 0.0329], ["O", 0.8581, 0.8917, 0.4964], ["Hf", 0.9241, 0.8056, 0.9563], ["Si", 0.382, 0.307, 0.8293], ["Si", 0.7165, 0.9154, 0.8101], ["O", 0.0649, 0.2925, 0.679], ["O", 0.1842, 0.4163, 0.516], ["O", 0.5958, 0.8397, 0.4599], ["O", 0.8982, 0.1969, 0.4873], ["Si", 0.3392, 0.9724, 0.6177], ["O", 0.2666, 0.0421, 0.7175], ["Hf", 0.2906, 0.7725, 0.0058], ["O", 0.1074, 0.8128, 0.0059], ["O", 0.3045, 0.2703, 0.947], ["O", 0.4406, 0.6619, 0.9228], ["O", 0.2298, 0.6062, 0.0105], ["O", 0.1153, 0.1486, 0.8784], ["Hf", 0.2808, 0.1334, 0.4046], ["Hf", 0.0515, 0.2832, 0.5051], ["O", 0.2877, 0.77, 0.1857], ["O", 0.5342, 0.4986, 0.37], ["Hf", 0.353, 0.436, 0.4135], ["Hf", 0.8277, 0.0437, 0.5694], ["O", 0.9082, 0.2569, 0.2411], ["O", 0.4145, 0.3674, 0.2357], ["Hf", 0.1159, 0.9945, 0.9819], ["Si", 0.9677, 0.7998, 0.4948], ["O", 0.0168, 0.7707, 0.6171], ["Hf", 0.1944, 0.4155, 0.6861], ["O", 0.2332, 0.7232, 0.411], ["O", 0.6225, 0.8055, 0.82], ["Hf", 0.5804, 0.734, 0.9832], ["Si", 0.3146, 0.6858, 0.2949], ["O", 0.1203, 0.4254, 0.8668], ["O", 0.5111, 0.2477, 0.8306], ["O", 0.2902, 0.5468, 0.2923], ["Hf", 0.5942, 0.1627, 0.9592], ["Hf", 0.8915, 0.1162, 0.1226], ["O", 0.0205, 0.6825, 0.8466], ["O", 0.6368, 0.4506, 0.7038], ["Hf", 0.5861, 0.8158, 0.6261], ["O", 0.8438, 0.8681, 0.8245], ["O", 0.7319, 0.3935, 0.4697], ["Hf", 0.609, 0.6852, 0.3324], ["Hf", 0.6595, 0.9608, 0.335], ["O", 0.4645, 0.8452, 0.0548], ["Hf", 0.0525, 0.3511, 0.2432], ["Hf", 0.3656, 0.2587, 0.1167], ["Hf", 0.7691, 0.2329, 0.3729], ["O", 0.7515, 0.7631, 0.0183], ["O", 0.0821, 0.9284, 0.8137], ["O", 0.5244, 0.9898, 0.256], ["O", 0.9771, 0.4234, 0.3921], ["Hf", 0.5833, 0.4921, 0.5538], ["O", 0.7737, 0.5678, 0.2677], ["O", 0.0693, 0.1315, 0.0976], ["Hf", 0.3815, 0.9617, 0.1783], ["O", 0.686, 0.6269, 0.4874], ["O", 0.0693, 0.879, 0.4242], ["O", 0.7951, 0.063, 0.2625], ["O", 0.4441, 0.8958, 0.6653], ["Hf", 0.5973, 0.4334, 0.8676], ["O", 0.5958, 0.611, 0.1568], ["O", 0.385, 0.0471, 0.5078], ["O", 0.4158, 0.4505, 0.834], ["O", 0.7053, 0.8106, 0.2576], ["O", 0.1443, 0.1313, 0.5355], ["O", 0.2693, 0.9604, 0.0397], ["O", 0.0322, 0.4352, 0.0887], ["Si", 0.7938, 0.3048, 0.002], ["O", 0.7256, 0.3115, 0.8862], ["O", 0.6949, 0.0946, 0.4645], ["O", 0.6512, 0.2904, 0.2747], ["O", 0.9314, 0.6777, 0.4383], ["O", 0.7616, 0.4173, 0.0836], ["O", 0.463, 0.1065, 0.0568]]}, "run_times": ["r²SCAN and HSE06 on the channel's crystal in our DFT code (8 atoms): 120 s on 16 vCPUs (Intel Xeon).", "melt, quench and vibrations of the glass with PET-MAD, 6 runs (105 atoms): 2,193 to 2,435 s each on 4 vCPUs (AMD EPYC).", "r²SCAN relaxation of the glass in our DFT code, 6 runs (105 atoms): 224 to 977 s each on 16 vCPUs (AMD EPYC, Intel Xeon).", "levels of the glass in our DFT code, once with HSE06 and twice with dielectric-dependent PBE0, 6 runs (105 atoms): 405 to 776 s each on 16 vCPUs (AMD EPYC, Intel Xeon).", "melt and quench of the insulator on the channel with PET-MAD, 10 runs (224 atoms): 981 to 1,830 s each on 16 vCPUs (AMD EPYC).", "r²SCAN relaxation of the stack in our DFT code, 10 runs (224 atoms): 171 to 365 s each on 16 vCPUs (AMD EPYC, Intel Xeon)."]}